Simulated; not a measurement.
{"formula": "Na2TlCl3", "space_group": "Pmc2_1", "property": "electric field gradients and quadrupole couplings", "method": {"name": "r²SCAN+rVV10", "program": "dft", "known_error": "In our tests on 74 crystals, 83 quadrupole couplings of various elements lay typically 10% from the measured ones, and within 25% four times in five, though small ones can be far off."}, "notes": ["The gradients are for atoms at rest. Vzz is the tensor's principal value of largest size. A coupling is the size of eQVzz/h, for the isotope's tabulated quadrupole moment Q (Stone, IAEA, INDC(NDS)-0833, 2021). A site's number counts its element's sites in the structure's order.", "Spin–orbit coupling is left out, which can move the gradients at and beside Tl. In our tests it moved some heavy elements' by next to nothing, and Bi's in Bi₂Se₃ by over half.", "We haven't compared a gradient at Tl with measurement, so the known error doesn't cover it.", "The remaining notes are on the crystal's structure and ground state.", "Without spin–orbit coupling, the gap in r²SCAN+rVV10 of a halide of Tl or Pb is typically about 10% too narrow.", "With spin–orbit coupling a gap in r²SCAN+rVV10 is usually too narrow, so it needn't be nearer the real one than the gap without."], "structure": {"cell": {"a": 3.857, "b": 11.008, "c": 7.055}, "sites": [["Na", "2a", 0, 0.2154, 0], ["Na", "2b", 0.5, 0.4917, 0.4909], ["Tl", "2a", 0, 0.1433, 0.5034], ["Cl", "2a", 0, 0.3983, 0.7438], ["Cl", "2b", 0.5, 0.0701, 0.8408], ["Cl", "2b", 0.5, 0.3042, 0.2331]], "relaxed_in": "r²SCAN+rVV10", "starting_structure": "a calculated one from the Alexandria database"}, "values": {"sites": {"Na1": {"Vzz_1e21_V_per_m2": 0.78, "asymmetry": 0.22, "isotope": "23Na", "quadrupole_coupling_size_MHz": 1.96, "highest_NQR_line_MHz": 0.986}, "Na2": {"Vzz_1e21_V_per_m2": -0.32, "asymmetry": 0.3, "isotope": "23Na", "quadrupole_coupling_size_MHz": 0.803, "highest_NQR_line_MHz": 0.407}, "Tl": {"Vzz_1e21_V_per_m2": -2.27, "asymmetry": 0.12}, "Cl1": {"Vzz_1e21_V_per_m2": 1.44, "asymmetry": 0.54, "Vzz_axis": "at 57° to its shortest bond (to Na)", "isotope": "35Cl", "quadrupole_coupling_size_MHz": 2.84, "highest_NQR_line_MHz": 1.49}, "Cl2": {"Vzz_1e21_V_per_m2": -2.13, "asymmetry": 0.03, "Vzz_axis": "at 46° to its shortest bond (to Na)", "isotope": "35Cl", "quadrupole_coupling_size_MHz": 4.21, "highest_NQR_line_MHz": 2.11}, "Cl3": {"Vzz_1e21_V_per_m2": 1.67, "asymmetry": 0.35, "Vzz_axis": "at 68° to its shortest bond (to Na)", "isotope": "35Cl", "quadrupole_coupling_size_MHz": 3.31, "highest_NQR_line_MHz": 1.69}}}, "ground_state": {"method": "r²SCAN+rVV10", "program": "dft", "energy_above_hull_meV_per_atom": 59, "magnetic_order": "none"}, "notes_on_the_results": {"notes": ["By Löwdin's projections, Cl1's p orbital along the axis of Vzz holds 1.90 electrons, and the two across it 1.91 each on average; Cl2's p orbital along the axis of Vzz holds 1.90 electrons, and the two across it 1.83 each on average; Cl3's p orbital along the axis of Vzz holds 1.87 electrons, and the two across it 1.91 each on average. These counts move charge from anions to cations, so they compare only between sites with like neighbours, and to about 0.03 electron. In our tests an imbalance of under 0.2 electron followed the gradient poorly."]}, "run_times": {"this_property": ["r²SCAN+rVV10 single point with electric field gradients (12 atoms, 120 k-points): 14 s on 4 vCPUs (AMD EPYC).", "r²SCAN+rVV10 single point (12 atoms, 120 k-points): 18 s on 4 vCPUs (AMD EPYC).", "Together these used 2.1 vCPU-minutes."]}}